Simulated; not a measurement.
{"formula": "SrAu2Zn", "space_group": "R-3m", "property": "relaxed structure and formation energy", "method": {"name": "r²SCAN", "program": "dft", "known_error": "On alloys and other crystals with few anions or none in our tests, it missed measured formation enthalpies by 0.05 eV per atom and volumes by 1.5% on average. Its competing phases and elements may have used any of our builds. Put on one zero, their energies agreed within 0.13 meV per atom in nine of ten, but about one magnetic run in fifty ended in another state."}, "notes": ["A learned potential took the relaxation's first steps, and DFT finished it. No distortion of lower symmetry was looked for, except any that an order of spins or orbitals brings, so the crystal may be unstable against one.", "The values with spin–orbit coupling rest on a further run, with no atom moved. All the others leave it out.", "The hull is built from a list of measured and predicted phases of these elements, in the same method. Most of those were relaxed by a learned potential and then loosely by DFT, which in a few left the potential's cell as it was.", "In our tests the cohesive energies of 22 transition metals missed by 0.4 eV per atom on average, and a compound carries its elements' errors in proportion.", "The states at the Fermi level are averaged over about 0.1 eV.", "The formation energy is relative to fcc Sr (ferromagnetic in r²SCAN, unlike the real metal; the moments lower that metal by about 8 meV per Sr atom), fcc Au and hcp Zn."], "structure": {"cell": {"a": 4.519, "c": 15.886}, "sites": [["Sr", "3a", 0, 0, 0], ["Au", "6c", 0, 0, 0.2059], ["Zn", "3b", 0, 0, 0.5]], "relaxed_in": "r²SCAN", "before_relaxation": {"source": "a calculated one from the Alexandria database", "space_group": "R-3m", "cell": {"a": 4.582, "c": 15.877}, "sites": [["Sr", "3a", 0, 0, 0], ["Au", "6c", 0, 0, 0.2075], ["Zn", "3b", 0, 0, 0.5]]}}, "values": {"formation_energy_eV_per_atom": -0.611, "energy_above_hull_meV_per_atom": 35, "cohesive_energy_eV_per_atom": 3.14, "band_gap_eV": 0.0, "states_at_fermi_level_per_eV_per_atom": 0.36, "unenhanced_sommerfeld_coefficient_mJ_per_K2_per_mol_of_atoms": 0.85, "density_g_per_cm3": 9.7, "volume_Å3_per_atom": 23.41, "magnetic_order": "none", "formation_energy_with_spin_orbit_eV_per_atom": -0.615, "band_gap_with_spin_orbit_eV": 0.0, "states_at_fermi_level_with_spin_orbit_per_eV_per_atom": 0.39, "dimensions_of_bonding": 3, "is_polar": false, "nearest_neighbours_Å": {"Au–Zn": 2.68, "Sr–Au": 3.27}, "neighbours": {"Sr": "8 Au (2 at 3.27 and 6 at 3.30 Å) and 6 Zn at 3.72 Å", "Au": "3 Zn at 2.68 Å, 3 Au at 2.89 Å and 4 Sr (1 at 3.27 and 3 at 3.30 Å)", "Zn": "6 Au at 2.68 Å and 6 Sr at 3.72 Å [distorted icosahedron]"}, "lowest_mixture_of_other_formulas": [{"formula": "SrAu2Zn2", "space_group": "I4/mmm", "share_of_atoms": 0.625, "formation_energy_eV_per_atom": -0.558, "structure_is_from": "OQMD"}, {"formula": "SrAu2", "space_group": "Imma", "share_of_atoms": 0.375, "formation_energy_eV_per_atom": -0.793, "structure_is_from": "the Materials Project"}], "energy_above_that_mixture_meV_per_atom": 35}, "notes_on_the_results": {"notes": ["Another structure of this formula, one from Alexandria in space group Pnma, lies 9 meV per atom below the crystal. That structure has a formation energy of −0.619 eV per atom and 21.7 Å³ per atom, and is listed with 16 atoms in its primitive cell. On its own mesh of k-points, that structure's gap is zero in r²SCAN.", "No lower state came from starting with parallel spins."]}, "run_times": {"relaxation_and_ground_state": ["The learned potential PET-MAD, first guess at the structure, which DFT may not use (4 atoms): 16 s on 4 vCPUs (AMD EPYC).", "r²SCAN single point, 4 runs (4 atoms): from 4 s (432 k-points, light settings) to 6 s (432 k-points, spin-polarised, light settings) on 4 vCPUs (AMD EPYC), summing to 20 s.", "r²SCAN relaxation (4 atoms, 448 k-points, 5 steps): 9 s on 4 vCPUs (AMD EPYC).", "r²SCAN relaxation (4 atoms, 2,560 k-points, 6 steps): 12 s on 16 vCPUs (AMD EPYC).", "r²SCAN single point with band energies (4 atoms, 675 k-points, bands at 264 k-points): 13 s on 4 vCPUs (AMD EPYC).", "r²SCAN single point with density of states (4 atoms, 1,600 k-points): 12 s on 4 vCPUs (AMD EPYC).", "r²SCAN+SOC single point with density of states (4 atoms, 1,600 k-points): 14 s on 16 vCPUs (AMD EPYC).", "Together these used 12 vCPU-minutes."]}}